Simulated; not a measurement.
{"formula": "CdV2(P2O7)2", "space_group": "P-1", "property": "phonon spectrum", "method": {"name": "harmonic phonons by finite displacements in r²SCAN+U", "program": "The DFT code for the forces and phonopy 4.13 for the interpolation, with our own scripts for the force constants and sums", "known_error": "In our tests of r²SCAN on magnetic insulators, mostly with a U, the highest optical frequency at Γ, without any longitudinal shift, was typically 1% from the measured one and at worst 35% (17 crystals), and the entropy, which lacks the spins' part, up to 22% too low (4)."}, "notes": ["The force constants are from frozen waves at 8 distinct wavevectors, on a superlattice that is at least 9 Å across.", "The LO–TO splitting is from Born charges and ε∞ found by perturbation theory with PBEsol+U, on the crystal as relaxed in PBEsol+U, with a U of 2.4 eV on V, so the longitudinal modes and the highest frequency are less sure than the rest.", "The optical frequencies at Γ are without the shift of the longitudinal modes.", "The sums over the modes are given whether or not the crystal survives to each temperature, and leave out anharmonicity, thermal expansion and the spins' part.", "An instability between the calculated wavevectors could be missed, as could a weak one to a uniform strain.", "The Debye temperature is that of a Debye spectrum with the same mean frequency, and can lie far from the usual one, which rests on the sound waves.", "The dispersion's lines are in the reciprocal axes of the conventional cell, and run from Γ up to the wave that doubles the primitive cell. A point with * is interpolated, which is least sure for the lowest branches, and can make a real mode imaginary. At ζ = 0 the longitudinal modes have their shift for that direction. On a superlattice under 10 Å across, a low mode with * can be off by half or more, as one was in our test of HfVGe. Here the interpolation may well make the lowest modes too soft.", "Wavevectors q are in the reciprocal axes of the conventional cell.", "The remaining notes are on the crystal's structure and ground state.", "In our tests on oxides, the gap in r²SCAN with a U missed measured ones by 0.5 eV on average, and was about as often too wide as too narrow.", "r²SCAN+U can choose the wrong magnetic order, or give one to a crystal that really has none."], "caution": "Some of these results are doubtful; see the notes after them.", "structure": {"cell": {"a": 4.794, "b": 7.005, "c": 7.794, "alpha": 89.22, "beta": 87.81, "gamma": 73.06}, "sites": [["Cd", "1a", 0, 0, 0], ["V", "1b", 0, 0, 0.5], ["V", "1e", 0.5, 0.5, 0], ["P", "2i", 0.0323, 0.3847, 0.248], ["P", "2i", 0.3864, 0.2088, 0.7211], ["O", "2i", 0.076, 0.2224, 0.3786], ["O", "2i", 0.105, 0.6681, 0.9149], ["O", "2i", 0.1805, 0.0764, 0.7321], ["O", "2i", 0.1991, 0.4284, 0.6691], ["O", "2i", 0.3093, 0.4405, 0.2082], ["O", "2i", 0.3876, 0.8437, 0.4215], ["O", "2i", 0.492, 0.7768, 0.1011]], "relaxed_in": "r²SCAN+U (U = 1 eV on V)", "starting_structure": "a measured one from the Crystallography Open Database"}, "values": {"has_imaginary_modes": false, "highest_frequency_cm-1": 1302, "optical_frequencies_at_gamma_cm-1": [43, 92, 102, 114, 120, 124, 163, 170, 179, 188, 192, 205, 207, 227, 228, 234, 257, 262, 270, 290, 312, 318, 321, 342, 351, 373, 406, 413, 414, 448, 448, 448, 485, 491, 510, 516, 525, 542, 558, 578, 579, 613, 621, 624, 743, 747, 904, 943, 986, 1006, 1020, 1025, 1056, 1058, 1090, 1107, 1161, 1162, 1188, 1282], "highest_longitudinal_frequency_at_gamma_cm-1": 1292, "frequencies_at_zone_boundary_cm-1": {"q = (0, 1/2, 0)": [35, 71, 82, 98, 101, 112, 113, 114, 148, 154, 167, 174, 192, 200, 203, 208, 216, 238, 239, 257, 263, 280, 281, 293, 301, 308, 335, 348, 374, 392, 414, 437, 441, 445, 466, 488, 496, 518, 525, 551, 557, 561, 578, 585, 613, 636, 639, 730, 742, 907, 972, 983, 1010, 1017, 1030, 1061, 1069, 1109, 1124, 1159, 1177, 1227, 1285], "q = (0, 0, 1/2)": [37, 58, 66, 78, 89, 100, 111, 118, 133, 143, 158, 174, 186, 190, 199, 209, 232, 238, 239, 257, 258, 272, 297, 299, 313, 342, 344, 356, 370, 409, 414, 429, 442, 457, 464, 485, 491, 516, 517, 531, 536, 560, 571, 589, 608, 625, 637, 745, 748, 906, 946, 995, 1022, 1023, 1030, 1057, 1071, 1097, 1104, 1164, 1164, 1263, 1281], "q = (0, 1/2, 1/2)": [39, 66, 85, 92, 93, 99, 118, 133, 146, 149, 151, 174, 180, 194, 203, 218, 228, 237, 245, 253, 262, 280, 285, 287, 299, 318, 355, 357, 374, 379, 409, 428, 441, 442, 455, 490, 493, 522, 522, 548, 556, 565, 580, 582, 613, 620, 654, 730, 739, 908, 959, 996, 1008, 1018, 1031, 1053, 1098, 1103, 1108, 1177, 1186, 1197, 1290], "q = (1/2, 0, 1/2)": [45, 89, 96, 104, 105, 124, 127, 146, 163, 164, 177, 185, 197, 203, 205, 217, 217, 219, 235, 245, 265, 276, 286, 298, 301, 314, 317, 347, 364, 377, 388, 417, 433, 446, 454, 482, 493, 522, 527, 534, 558, 565, 590, 592, 623, 626, 629, 737, 741, 905, 937, 978, 1004, 1038, 1047, 1078, 1082, 1101, 1159, 1166, 1173, 1190, 1276], "q = (1/2, 0, 0)": [45, 85, 91, 104, 106, 136, 140, 145, 163, 167, 180, 185, 191, 193, 212, 217, 224, 226, 239, 245, 263, 270, 280, 283, 307, 310, 331, 336, 363, 381, 384, 425, 428, 437, 451, 486, 493, 515, 536, 552, 558, 574, 575, 600, 604, 627, 637, 737, 738, 907, 938, 992, 996, 1033, 1048, 1072, 1079, 1103, 1148, 1177, 1180, 1197, 1272], "q = (1/2, 1/2, 1/2)": [52, 62, 96, 99, 103, 110, 126, 133, 146, 167, 172, 190, 191, 204, 214, 220, 222, 232, 243, 246, 259, 267, 280, 284, 307, 313, 326, 336, 357, 397, 397, 426, 428, 441, 449, 492, 498, 517, 524, 538, 539, 562, 568, 598, 615, 626, 647, 747, 749, 905, 944, 980, 1002, 1033, 1052, 1062, 1066, 1100, 1153, 1165, 1176, 1198, 1283], "q = (1/2, 1/2, 0)": [52, 59, 87, 90, 109, 117, 132, 142, 146, 164, 169, 176, 181, 206, 215, 219, 221, 229, 232, 242, 258, 281, 283, 294, 303, 315, 329, 361, 367, 383, 401, 413, 437, 437, 465, 480, 498, 515, 522, 533, 547, 551, 577, 593, 612, 620, 654, 743, 753, 905, 943, 998, 999, 1027, 1044, 1059, 1063, 1104, 1158, 1162, 1189, 1192, 1285]}, "dispersion_cm-1": {"(ζ, 0, 0)": {"ζ = 0": [0, 0, 0, 58, 92, 103, 114, 120, 125, 163, 170, 179, 188, 192, 205, 207, 228, 228, 234, 258, 262, 270, 293, 318, 318, 335, 342, 367, 373, 406, 414, 416, 447, 448, 475, 485, 491, 510, 516, 527, 558, 559, 578, 582, 615, 624, 630, 743, 747, 904, 946, 993, 1006, 1025, 1025, 1056, 1088, 1107, 1122, 1162, 1183, 1228, 1282], "ζ = 1/4*": [40, 59, 68, 85, 106, 119, 127, 129, 136, 162, 172, 178, 189, 193, 205, 208, 227, 230, 239, 252, 259, 285, 289, 298, 309, 324, 337, 349, 368, 391, 397, 426, 432, 442, 459, 486, 495, 513, 527, 537, 556, 566, 577, 593, 616, 621, 638, 738, 743, 905, 944, 987, 1002, 1033, 1038, 1063, 1081, 1105, 1140, 1163, 1182, 1215, 1277], "ζ = 1/2": [45, 85, 91, 104, 106, 136, 140, 145, 163, 167, 180, 185, 191, 193, 212, 217, 224, 226, 239, 245, 263, 270, 280, 283, 307, 310, 331, 336, 363, 381, 384, 425, 428, 437, 451, 486, 493, 515, 536, 552, 558, 574, 575, 600, 604, 627, 637, 737, 738, 907, 938, 992, 996, 1033, 1048, 1072, 1079, 1103, 1148, 1177, 1180, 1197, 1272]}, "(0, ζ, 0)": {"ζ = 0": [0, 0, 0, 46, 92, 102, 116, 120, 131, 163, 170, 179, 188, 192, 205, 208, 228, 229, 235, 258, 262, 270, 303, 316, 318, 321, 342, 366, 373, 406, 413, 414, 447, 448, 458, 485, 492, 510, 516, 526, 558, 568, 578, 592, 615, 624, 636, 744, 747, 904, 970, 986, 1006, 1025, 1028, 1056, 1068, 1107, 1122, 1162, 1164, 1238, 1282], "ζ = 1/4*": [32, 43, 55, 82, 92, 107, 119, 128, 138, 147, 166, 177, 185, 198, 204, 211, 217, 237, 240, 257, 262, 275, 293, 303, 309, 321, 343, 346, 374, 397, 412, 431, 442, 448, 462, 485, 496, 518, 521, 531, 559, 565, 580, 587, 613, 632, 636, 737, 745, 906, 971, 985, 1008, 1021, 1029, 1058, 1068, 1108, 1123, 1160, 1171, 1233, 1284], "ζ = 1/2": [35, 71, 82, 98, 101, 112, 113, 114, 148, 154, 167, 174, 192, 200, 203, 208, 216, 238, 239, 257, 263, 280, 281, 293, 301, 308, 335, 348, 374, 392, 414, 437, 441, 445, 466, 488, 496, 518, 525, 551, 557, 561, 578, 585, 613, 636, 639, 730, 742, 907, 972, 983, 1010, 1017, 1030, 1061, 1069, 1109, 1124, 1159, 1177, 1227, 1285]}, "(0, 0, ζ)": {"ζ = 0": [0, 0, 0, 45, 92, 110, 114, 120, 125, 163, 170, 179, 188, 192, 205, 209, 228, 228, 234, 258, 262, 272, 291, 314, 318, 342, 347, 354, 373, 406, 414, 417, 447, 448, 471, 485, 491, 510, 516, 527, 542, 558, 578, 582, 616, 624, 632, 746, 747, 904, 944, 1006, 1012, 1025, 1029, 1056, 1070, 1093, 1107, 1162, 1165, 1256, 1282], "ζ = 1/4*": [30, 41, 56, 61, 79, 99, 114, 123, 131, 159, 166, 168, 187, 190, 204, 211, 230, 232, 239, 252, 259, 281, 289, 306, 316, 341, 349, 353, 371, 408, 414, 423, 445, 451, 469, 486, 490, 512, 518, 529, 539, 559, 575, 585, 612, 625, 635, 745, 748, 905, 945, 999, 1018, 1024, 1030, 1056, 1071, 1095, 1106, 1162, 1165, 1259, 1282], "ζ = 1/2": [37, 58, 66, 78, 89, 100, 111, 118, 133, 143, 158, 174, 186, 190, 199, 209, 232, 238, 239, 257, 258, 272, 297, 299, 313, 342, 344, 356, 370, 409, 414, 429, 442, 457, 464, 485, 491, 516, 517, 531, 536, 560, 571, 589, 608, 625, 637, 745, 748, 906, 946, 995, 1022, 1023, 1030, 1057, 1071, 1097, 1104, 1164, 1164, 1263, 1281]}}, "density_of_states": {"bin_width_cm-1": 100, "percent_of_modes": [7, 15, 16, 10, 11, 11, 5, 3, 0, 5, 8, 6, 3, 0]}, "mean_frequency_cm-1": 505, "mean_frequency_by_element_cm-1": {"Cd": 95, "V": 302, "P": 643, "O": 524}, "debye_temperature_of_the_mean_frequency_K": 969, "widest_gap_cm-1": 151, "branch_groups": [{"branches": 37, "range_cm-1": [0, 502], "kinetic_energy_percent": {"O": 66, "V": 15, "P": 12}}, {"branches": 10, "range_cm-1": [510, 654], "kinetic_energy_percent": {"O": 70, "P": 24}}, {"branches": 2, "range_cm-1": [730, 753], "kinetic_energy_percent": {"P": 58, "O": 41}}, {"branches": 1, "range_cm-1": [904, 908], "kinetic_energy_percent": {"O": 77, "P": 23}}, {"branches": 13, "range_cm-1": [937, 1302], "kinetic_energy_percent": {"O": 70, "P": 30}}], "zero_point_energy_meV_per_atom": 94.0, "vibrational_free_energy_meV_per_atom": {"50 K": 94, "100 K": 92, "200 K": 85, "298 K": 71, "600 K": -2, "1000 K": -149}, "vibrational_entropy_J_per_K_mol_atoms": {"50 K": 1.2, "100 K": 4.2, "200 K": 10.6, "298 K": 16.2, "600 K": 29.4, "1000 K": 40.9}, "isochoric_heat_capacity_J_per_K_mol_atoms": {"50 K": 2.4, "100 K": 6.4, "200 K": 12.3, "298 K": 16.0, "600 K": 21.4, "1000 K": 23.5}, "isochoric_specific_heat_at_298_K_J_per_g_K": 0.597, "mean_on_site_force_constant_N_per_m": {"Cd": 86, "V": 341, "P": 1010, "O": 372}, "rms_displacement_along_one_axis_at_298_K_Å": null, "rms_displacement_along_one_axis_at_0_K_Å": null, "rms_displacement_by_axis_at_298_K_Å": null}, "ground_state": {"method": "r²SCAN+U", "program": "dft", "energy_above_hull_meV_per_atom": 0, "magnetic_order": "ferromagnetic", "kind_of_order_is_decided_in_this_method": false}, "notes_on_the_results": {"notes": ["No mode is imaginary at the wavevectors that were calculated. Between them the interpolation dips to 11i cm⁻¹ in a few modes, which is probably its own error.", "The zone's boundary is listed only where a wave doubles the cell. The softest mode there has 94% of its kinetic energy on Cd, and moves the atoms mostly along a. Cd moves furthest.", "The displacements are unsettled and may be far off, and the sums at 50 to 200 K are less sure than the rest, since they rest on the longest waves, which the interpolation makes too soft.", "The forces are those of its calculated ferromagnetic order at 0 K.", "The remaining notes are on the crystal's structure and ground state.", "The magnetic order is undecided, since the lowest states are too close to rank with confidence.", "The gap depends on the order: in r²SCAN+U and on the same k-points, another state, with opposed spins and no net moment, has a gap that is 0.17 eV wider."]}, "run_times": {"this_property": ["r²SCAN+U single point, 309 runs (spin-polarised): from 23 s (21 atoms, 96 k-points) to 4.7 min (42 atoms, 48 k-points) on 16 vCPUs, summing to 8.3 h.", "PBEsol+U single point, 4 runs (21 atoms, spin-polarised): from 11 s (24 k-points, light settings) to 26 s (48 k-points) on 4 vCPUs (AMD EPYC), summing to 74 s.", "PBEsol+U single point (21 atoms, 168 k-points, spin-polarised): 19 s on 16 vCPUs (AMD EPYC).", "PBEsol+U search for the lowest filling of the orbitals, 2 runs (21 atoms, 12 k-points, spin-polarised, light settings): 10 to 54 s each on 4 vCPUs (AMD EPYC).", "PBEsol+U relaxation (21 atoms, 48 k-points, spin-polarised, 7 steps): 17 s on 16 vCPUs (AMD EPYC).", "PBEsol+U single point with band energies, 2 runs (21 atoms, 168 k-points, spin-polarised): 20 s (bands at 38 k-points) and 30 s (bands at 157 k-points) on 16 vCPUs (AMD EPYC).", "PBEsol+U DFPT permittivity and Born charges with their ground state (21 atoms, 96 k-points, further k-points of its own for the field's response, spin-polarised): 79 s on 16 vCPUs (AMD EPYC).", "phonopy, phonon spectrum and thermal properties from given force constants (21 atoms): 30 s on 4 vCPUs (Intel Xeon).", "phonopy, phonon density of states from given force constants (21 atoms): 11 s on 4 vCPUs (Intel Xeon).", "phonopy, phonon dispersion from given force constants (21 atoms): 2 s on 4 vCPUs (Intel Xeon).", "Together these used 133 vCPU-hours."]}}